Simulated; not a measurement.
{"formula": "Mo4Cr2Al3C3", "space_group": "C2/c", "property": "magnetic ground state among collinear orders", "method": {"name": "r²SCAN", "program": "dft", "known_error": "On metals of V to Ni other than oxides and halides in our tests, it told rightly whether a magnet has a net moment or is an antiferromagnet in 82 of 96, made strong magnets' net moments 14% too large on average, and gave moments to 13 of 22 that have no magnetic order. Its competing phases and elements may have used any of our builds. Put on one zero, their energies agreed within 0.13 meV per atom in nine of ten, but about one magnetic run in fifty ended in another state."}, "notes": ["The moments are spins alone, and a site's is that within a sphere whose radius is about 0.4 of its atom's shortest bond.", "A label such as Mo1 counts that element's sites, in the structure's order.", "The polarisation is averaged over about 0.1 eV.", "Moments that are too large can reverse the polarisation's sign, as they do in iron.", "r²SCAN puts the magnetic metals Cr, Fe and Co too low in energy beside many of their compounds, so one that has been made can seem unstable, most of all where that element is among its competing phases.", "In our tests r²SCAN made most magnetic metals' net moments too large, a few by over half. A weak moment can be several times too large, and even a large one may not be real."], "caution": "Some of these results are doubtful; see the notes after them.", "structure": {"cell": {"a": 8.912, "b": 5.138, "c": 13.697, "beta": 102.64}, "sites": [["Mo", "8f", 0.1128, 0.0827, 0.0881], ["Mo", "8f", 0.2198, 0.0844, 0.4118], ["Cr", "8f", 0.0546, 0.4158, 0.9113], ["Al", "4e", 0, 0.9099, 0.25], ["Al", "8f", 0.1626, 0.4215, 0.25], ["C", "4c", 0.25, 0.25, 0], ["C", "8f", 0.0805, 0.2587, 0.5001]], "relaxed_in": "r²SCAN", "starting_structure": "a calculated one from the Open Quantum Materials Database"}, "values": {"magnetic_order": "ferromagnetic", "kind_of_order_is_decided_in_this_method": true, "net_moment_μB_per_formula_unit": 3.87, "magnetisation_T": 0.29, "site_moments_μB": {"Mo1": -0.06, "Mo2": -0.06, "Cr": 2.0, "Al1": -0.04, "Al2": -0.04, "C1": -0.06, "C2": -0.07}, "spin_polarisation_at_fermi_level_percent": 0, "list_of_orders": [{"order": "parallel spins", "energy_meV_per_magnetic_atom": 0}, {"order": "spins opposed in all of the Cr–Cr pairs at 2.94 Å, none at 4.15 Å and none at 4.31 Å", "energy_meV_per_magnetic_atom": 21}, {"order": "spins opposed in all of the Cr–Cr pairs at 2.94 Å, all at 4.15 Å and none at 4.31 Å", "energy_meV_per_magnetic_atom": 22}, {"order": "spins opposed in all of the Cr–Cr pairs at 2.94 Å, half at 4.15 Å and none at 4.31 Å", "energy_meV_per_magnetic_atom": 52}]}, "ground_state": {"method": "r²SCAN", "program": "dft", "energy_above_hull_meV_per_atom": 58}, "notes_on_the_results": {"notes": ["By their coarse meshes of k-points, the list's energies can be several meV off.", "This is the lowest state found from 17 collinear starts. The list's distances and energies, per Cr, are from rougher runs with fewer k-points, on the structure relaxed from parallel spins. With the two compared states relaxed and with the full k-points, the best other state lies 9.1 meV per Cr higher. The list leaves out further states, from +71 up."]}}